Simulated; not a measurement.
{"formula": "VMo2Si", "space_group": "P4_2/mmc", "property": "plasma frequency and Fermi velocity", "method": {"name": "r²SCAN", "program": "The DFT code and BoltzTraP2 26.3.1", "known_error": "In our tests on 28 metals, its plasma frequencies missed the measured ones by 13% in the median and were mostly too high, most of all in the magnets Fe and FeSn, at 1.7 and 2.6 times the measured."}, "notes": ["BoltzTraP2 interpolated the bands from 180 irreducible k-points. The sums over the Fermi surface are at 300 K, without spin–orbit coupling. The plasma frequency is Drude's, unscreened. All electrons are taken to have one mean free path λ, which isn't calculated. Correlations that make electrons heavier are left out."], "caution": "The crystal's structure or ground state is in some doubt; see the notes after the results.", "structure": {"cell": {"a": 4.858, "c": 4.747}, "sites": [["V", "2e", 0, 0, 0.25], ["Mo", "4k", 0.2487, 0.5, 0.5], ["Si", "2c", 0, 0.5, 0]], "relaxed_in": "r²SCAN", "starting_structure": "a calculated one from the Open Quantum Materials Database"}, "values": {"plasma_frequency_eV": 4.52, "rms_fermi_velocity_1e5_m_per_s": 4.75, "resistivity_times_mean_free_path_1e-16_ohm_m2": 11.8, "lowest_plasma_frequency_eV": 4.21, "highest_plasma_frequency_eV": 4.67, "resistivity_times_mean_free_path_along_best_axis_1e-16_ohm_m2": 11.1, "resistivity_times_mean_free_path_along_worst_axis_1e-16_ohm_m2": 13.5}, "ground_state": {"method": "r²SCAN", "program": "dft", "energy_above_hull_meV_per_atom": 30, "magnetic_order": "none"}, "notes_on_the_results": {"notes": ["The plasma frequency is 4.67 eV in the ab plane and 4.21 along c, with a root mean square of 4.52. On their own k-mesh, these sums have 0.49 states per eV and atom at the Fermi level.", "The resistivity times λ is 11.1 × 10⁻¹⁶ Ω m² in the ab plane and 13.5 along c, with a harmonic mean of 11.8.", "The remaining notes are on the crystal's structure and ground state.", "The crystal lies 30 meV per atom above another structure of this formula, one from OQMD in space group Ama2."]}, "run_times": {"this_property": ["r²SCAN single point with band energies, 2 runs (8 atoms, 384 k-points): 10 s (bands at 75 k-points) and 12 s (bands at 180 k-points) on 4 vCPUs (AMD EPYC).", "r²SCAN single point with band energies (8 atoms, 384 k-points, bands at 320 k-points): 21 s on 16 vCPUs (Intel Xeon).", "BoltzTraP2, band interpolation and Boltzmann transport, 2 runs (8 atoms, 6 bands): 4 s (180 irreducible k-points) and 5 s (75 irreducible k-points) on 4 vCPUs (AMD EPYC).", "Together these used 7.7 vCPU-minutes."]}}